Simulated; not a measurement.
{"formula": "Ba2CuIO6", "space_group": "I4/mmm", "property": "plasma frequency and Fermi velocity", "method": {"name": "r²SCAN", "program": "The DFT code and BoltzTraP2 26.3.1", "known_error": "In our tests on 28 metals, its plasma frequencies missed the measured ones by 13% in the median and were mostly too high, most of all in the magnets Fe and FeSn, at 1.7 and 2.6 times the measured."}, "notes": ["BoltzTraP2 interpolated the bands from 936 irreducible k-points. The sums over the Fermi surface are at 300 K, without spin–orbit coupling. The plasma frequency is Drude's, unscreened. All electrons are taken to have one mean free path λ, which isn't calculated. Correlations that make electrons heavier are left out.", "These are the figures of the magnetic order that is given, and can change much with that order.", "The remaining notes are on the crystal's structure and ground state.", "Without a U, r²SCAN can turn an insulating oxide or halide with moments into a metal.", "r²SCAN can give a metal moments that are too large, or that the real one lacks, and can choose the wrong order."], "caution": "The crystal's structure or ground state is in some doubt; see the notes after the results.", "values": {"plasma_frequency_eV": 1.51, "rms_fermi_velocity_1e5_m_per_s": 3.06, "resistivity_times_mean_free_path_1e-16_ohm_m2": 81.0, "lowest_plasma_frequency_eV": 1.46, "highest_plasma_frequency_eV": 1.59, "resistivity_times_mean_free_path_along_best_axis_1e-16_ohm_m2": 65.1, "resistivity_times_mean_free_path_along_worst_axis_1e-16_ohm_m2": 92.2, "spin_polarisation_of_current_percent": 2}, "structure": {"cell": {"a": 5.833, "c": 8.157}, "sites": [["Ba", "4d", 0, 0.5, 0.25], ["Cu", "2a", 0, 0, 0], ["I", "2b", 0, 0, 0.5], ["O", "4e", 0, 0, 0.2617], ["O", "8h", 0.2649, 0.2649, 0]], "relaxed_in": "r²SCAN", "starting_structure": "a calculated one from the Open Quantum Materials Database"}, "ground_state": {"method": "r²SCAN", "program": "dft", "energy_above_hull_meV_per_atom": 62, "magnetic_order": "ferromagnetic", "kind_of_order_is_decided_in_this_method": false}, "notes_on_the_results": {"notes": ["The plasma frequency is 1.46 eV in the ab plane and 1.59 along c, with a root mean square of 1.51.", "The resistivity times λ is 92.2 × 10⁻¹⁶ Ω m² in the ab plane and 65.1 along c, with a harmonic mean of 81.0.", "The mean plasma frequency is 1.07 eV for the majority spin and 1.05 eV for the minority spin, which add in squares. In these sums the two spins have 0.01 and 0.12 states per eV and atom, with root-mean-square velocities of 7.05 and 2.25 × 10⁵ m/s. With one relaxation time, the current's spin polarisation is 2%, in favour of the majority spin.", "The remaining notes are on the crystal's structure and ground state.", "The magnetic order is undecided, since no order with opposed spins was tried."]}, "run_times": {"this_property": ["r²SCAN single point with band energies, 7 runs (10 atoms, 9×9×9 k-mesh, spin-polarised): from 14 s (bands at 320 k-points) to 35 s (bands at 150 k-points) on 16 vCPUs, summing to 2.6 min.", "BoltzTraP2, band interpolation and Boltzmann transport, 4 runs (10 atoms, 6 bands): from 7 s (59 irreducible k-points) to 8 s (936 irreducible k-points) on 4 vCPUs (AMD EPYC), summing to 29 s.", "Together these used 44 vCPU-minutes."]}}